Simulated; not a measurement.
{"formula": "Sc2H2Br3Cl", "space_group": "P3m1", "property": "relaxed structure and formation energy", "method": {"name": "r²SCAN+rVV10", "program": "dft", "known_error": "On layered crystals in our tests, it missed measured formation enthalpies by 0.08 eV per atom and volumes by 1.9% on average. Its competing phases and elements may have used any of our builds. Put on one zero, their energies agreed within 0.13 meV per atom in nine of ten, but about one magnetic run in fifty ended in another state."}, "notes": ["A learned potential took the relaxation's first steps, and DFT finished it. No distortion of lower symmetry was looked for, except any that an order of spins or orbitals brings, so the crystal may be unstable against one.", "The hull is built from a list of measured and predicted phases of these elements, in the same method. Most of those were relaxed by a learned potential and then loosely by DFT, which in a few left the potential's cell as it was.", "In our tests the cohesive energies of 22 transition metals missed by 0.4 eV per atom on average, and a compound carries its elements' errors in proportion.", "The formation energy leaves out zero-point energy, which matters with so much hydrogen.", "A label such as Sc1 counts that element's sites, in the structure's order.", "Our list of phases has no other structure of this formula, so none was compared.", "The gap of a halide in r²SCAN+rVV10 is typically 25 to 35% too narrow, by our tests."], "values": {"formation_energy_eV_per_atom": -1.619, "energy_above_hull_meV_per_atom": 3, "cohesive_energy_eV_per_atom": 3.98, "band_gap_eV": 2.95, "gap_is_direct": false, "least_direct_gap_eV": 3.01, "density_g_per_cm3": 4.09, "volume_Å3_per_atom": 18.63, "magnetic_order": "none", "dimensions_of_bonding": 2, "is_polar": true, "nearest_neighbours_Å": {"Sc–H": 2.05, "Sc–Cl": 2.64, "H–Br": 2.75, "Sc–Br": 2.76}, "neighbours": {"Sc1": "3 H at 2.05 Å and 6 Br at 2.76 Å", "Sc2": "3 H at 2.05 Å, 3 Cl at 2.64 Å and 3 Br at 2.77 Å", "H1 and H2": "3 Sc at 2.05 Å", "Br1 and Br2": "3 Sc at 2.76 Å", "Br3": "3 H at 2.75 Å and 3 Sc at 2.77 Å", "Cl": "3 Sc at 2.64 Å"}, "shortest_distances_of_other_pairs_Å": {"Sc–Sc": 3.56}, "lowest_mixture_of_other_formulas": [{"formula": "ScHBr2", "space_group": "P6_3/mmc", "share_of_atoms": 0.75, "formation_energy_eV_per_atom": -1.528, "structure_is_from": "OQMD"}, {"formula": "ScHCl2", "space_group": "P6_3/mmc", "share_of_atoms": 0.25, "formation_energy_eV_per_atom": -1.904, "structure_is_from": "OQMD"}], "energy_above_that_mixture_meV_per_atom": 3}, "structure": {"cell": {"a": 3.557, "c": 13.596}, "sites": [["Sc", "1a", 0, 0, 0], ["Sc", "1a", 0, 0, 0.4884], ["H", "1b", "1/3", "2/3", 0.4906], ["H", "1c", "2/3", "1/3", 0.9998], ["Br", "1b", "1/3", "2/3", 0.1354], ["Br", "1b", "1/3", "2/3", 0.8642], ["Br", "1c", "2/3", "1/3", 0.6248], ["Cl", "1c", "2/3", "1/3", 0.3663]], "relaxed_in": "r²SCAN+rVV10", "before_relaxation": {"source": "a calculated one from the Open Quantum Materials Database", "space_group": "P3m1", "cell": {"a": 3.581, "c": 13.983}, "sites": [["Sc", "1a", 0, 0, 0], ["Sc", "1a", 0, 0, 0.495], ["H", "1b", "1/3", "2/3", 0.4981], ["H", "1c", "2/3", "1/3", 0.9996], ["Br", "1b", "1/3", "2/3", 0.1325], ["Br", "1b", "1/3", "2/3", 0.8671], ["Br", "1c", "2/3", "1/3", 0.6282], ["Cl", "1c", "2/3", "1/3", 0.3756]]}}, "notes_on_the_results": {"notes": ["Through its 3 H and 6 Br, Sc1 shares faces with 6 Sc. Through its 3 H, 3 Br and 3 Cl, Sc2 shares faces with 6 Sc.", "The strongest bonds, judged by their lengths, form layers, and the shortest contact between those is Br–Cl at 3.75 Å.", "The formation energy is relative to hcp Sc (ferromagnetic in r²SCAN+rVV10, unlike the real metal; the moments lower that metal by about 40 meV per Sc atom), H₂ molecules, solid Br₂ and Cl₂ molecules.", "No moments survive from a start with parallel spins.", "The band gap is indirect, from Γ to a point near k = (0.11, 0.11, 0). The least direct gap lies at Γ. Here k is in the reciprocal axes of the conventional cell."]}, "run_times": {"relaxation_and_ground_state": ["The learned potential PET-MAD, first guess at the structure, which DFT may not use (8 atoms): 15 s on 4 vCPUs (Intel Xeon).", "r²SCAN+rVV10 single point (8 atoms, 98 k-points, spin-polarised): 26 s on 4 vCPUs (Intel Xeon).", "r²SCAN+rVV10 relaxation (8 atoms, 98 k-points, 7 steps): 12 s on 4 vCPUs (Intel Xeon).", "r²SCAN+rVV10 relaxation (8 atoms, 324 k-points, 2 steps): 6 s on 16 vCPUs (Intel Xeon).", "r²SCAN+rVV10 single point with band energies, 2 runs (8 atoms, 98 k-points): 14 s (bands at 69 k-points) and 18 s (bands at 19 k-points) on 4 vCPUs.", "Together these used 7.3 vCPU-minutes."]}}